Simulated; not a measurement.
{"formula": "BaCdPuO5", "space_group": "C2/c", "property": "orbital make-up of the electronic states", "method": {"name": "r²SCAN+U (U = 1 eV on Pu), with Löwdin's projections of the states", "program": "dft", "known_error": "We haven't tested it with a U on an f shell, and without a U another choice of orbitals often changes a share by 10 to 60% of itself, and typically moves a centre by 0.1 eV, or by 0.3 for an early metal's d and 0.7 for a metal's p."}, "notes": ["The DFT code projects the states on free atoms' orbitals, made orthogonal by Löwdin's method, and our own script averages over energy, so counts and shares are approximate.", "A shell's centre is the mean energy of the middle 80% of its filled states, over all its element's atoms, and its marks are the means around their 10% and 90% points. Its count includes its share of the bonds, so a formally empty shell has one too.", "What a shell has below the lowest energy that is counted, as in the 2s bands of N, O and F, is left out, so its count can be short.", "In our tests against measurement (in arXiv:1505.05245 and arXiv:2007.11150), r²SCAN put the d states of Zn and Cd 1.6 to 3.2 eV too high.", "Energies are from the valence-band top, and states are counted down to −12 eV, or −17 for Ba 5p and Cd 4d. A shell may have gaps between its marks, so its centre is a mean and needn't be a level. Weight in a distant band can pull a mark far out, and the centre too.", "The U lowers the filled states of the shell that it acts on and raises the empty ones, so these figures depend on its size.", "In reality the 5f states of Pu are much changed by spin–orbit coupling and by correlation, which are left out, so their figures are only a rough guide.", "The shares of the highest filled and the lowest empty state are means over any states that are degenerate with them. Those within 0.3 eV can differ, since a flatter band nearby can outweigh that state.", "The rest of the states lies in shells that aren't named, such as most elements' outer s, or in no orbital, as between the atoms. Most metals' empty p shells aren't projected on, so their neighbours' counts and shares take in part of that weight.", "The empty d shell of Ba is projected on for the shares, and not for the counts.", "The d shells of Ba and Pu are wide enough to take in part of the neighbours' states, so their weight in the filled states can be too high.", "These states are calculated without spin–orbit coupling, which would split Ba 5p.", "The remaining notes are on the crystal's structure and ground state.", "With spin–orbit coupling a gap in r²SCAN+U is usually too narrow, so it needn't be nearer the real one than the gap without.", "r²SCAN+U can choose the wrong magnetic order, or give one to a crystal that really has none."], "caution": "The crystal's structure or ground state is in some doubt; see the notes after the results.", "structure": {"cell": {"a": 7.641, "b": 10.099, "c": 8.22, "beta": 116.87}, "sites": [["Ba", "4e", 0, 0.0681, 0.25], ["Cd", "4e", 0, 0.4547, 0.25], ["Pu", "4c", 0.25, 0.25, 0], ["O", "4e", 0, 0.8002, 0.25], ["O", "8f", 0.0753, 0.2964, 0.1056], ["O", "8f", 0.2331, 0.0517, 0.0758]], "relaxed_in": "r²SCAN+U (U = 1 eV on Pu)", "starting_structure": "a calculated one from the Alexandria database"}, "values": {"filled_shells": {"Ba 5p": {"electrons_per_atom": 5.9, "centre_eV": -10.86, "lower_mark_eV": -11.1, "upper_mark_eV": -9.8}, "Cd 4d": {"electrons_per_atom": 9.9, "centre_eV": -7.2, "lower_mark_eV": -7.4, "upper_mark_eV": -5.9}, "Pu 6d": {"electrons_per_atom": 1.6, "centre_eV": -3.42, "lower_mark_eV": -5.4, "upper_mark_eV": -2.3}, "Pu 5f": {"electrons_per_atom": 4.7, "centre_eV": -1.92, "lower_mark_eV": -3.2, "upper_mark_eV": -0.4}, "O 2p": {"electrons_per_atom": 4.8, "centre_eV": -2.37, "lower_mark_eV": -4.3, "upper_mark_eV": -0.9}}, "shares_within_0.3_eV_of_the_valence_band_top_percent": {"Pu 5f": 52, "O 2p": 42, "Ba 5d": 1, "Pu 6d": 1, "the rest": 4}, "shares_within_0.3_eV_of_the_conduction_band_bottom_percent": {"Pu 5f": 77, "O 2p": 18, "Ba 5d": 1, "the rest": 3}, "shares_of_the_highest_filled_state_percent": {"Pu 5f": 48, "O 2p": 47, "Ba 5d": 1, "Pu 6d": 1, "the rest": 3}, "shares_of_the_lowest_empty_state_percent": {"Pu 5f": 84, "O 2p": 10, "Ba 5d": 1, "the rest": 5}}, "ground_state": {"method": "r²SCAN+U", "program": "dft", "energy_above_hull_meV_per_atom": 98, "magnetic_order": "antiferromagnetic"}, "notes_on_the_results": {"notes": ["The highest energy at which Ba 5p holds most of the states is −10.72 eV, and the next band begins 3.25 eV above that.", "The remaining notes are on the crystal's structure and ground state.", "The ground state's moments on plutonium are the spins alone, without the orbital moments that spin–orbit coupling brings. The real moments on plutonium, and their order, may be quite different, or they may vanish.", "The electrons with a U may settle in several states, and this is the lowest that a search found in this cell.", "The ground state's band edges weren't searched for again with spin–orbit coupling, so its gap with that may be too wide."]}, "run_times": {"this_property": ["r²SCAN+U single point with density of states, 2 runs (32 atoms, 48 k-points, 360-point k-mesh for the density of states, spin-polarised): 4.6 to 5.3 min each on 16 vCPUs (Intel Xeon).", "Of these, the runs added for the analysis of the shells (methods run: r²SCAN+U) used 74 vCPU-minutes.", "Of these, the runs added for the analysis of the band edges (methods run: r²SCAN+U) used 86 vCPU-minutes.", "A calculation may also rest on runs that weren't added for it."]}}